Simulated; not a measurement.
{"formula": "ZrFe4Pt", "space_group": "F-43m", "property": "orbital make-up of the electronic states", "method": {"name": "r²SCAN, with Löwdin's projections of the states", "program": "our DFT code", "known_error": "In our tests on 61 crystals, our DFT code and VASP agreed within 0.05 eV on a centre and 1 point on a share nine times in ten, but another choice of orbitals often changes a share by 10 to 60% of itself, and typically moves a centre by 0.1 eV, or by 0.3 for an early metal's d and 0.7 for a metal's p."}, "notes": ["Our DFT code projects the states on free atoms' orbitals, made orthogonal by Löwdin's method, and our own script averages over energy, so counts and shares are approximate.", "A shell's centre is the mean energy of the middle 80% of its filled states, over all its element's atoms, and its marks are the means around their 10% and 90% points. Its count includes its share of the bonds, so a formally empty shell has one too.", "Energies are from the Fermi level, and states are counted down to −12 eV, or −17 for Zr 4d. A shell may have gaps between its marks, so its centre is a mean and needn't be a level. Weight in a distant band can pull a mark far out, and the centre too.", "Densities of states are of both spins, and are converged to about 5%, except beside narrow peaks and in dips. Those at the Fermi level are averaged over about 0.1 eV, so beside a steep edge they take in its tail.", "The rest of the states lies in shells that aren't named, such as most elements' outer s, or in no orbital, as between the atoms. Most metals' empty p shells aren't projected on, so their neighbours' counts and shares take in part of that weight.", "These states are calculated without spin–orbit coupling, which would split Pt 5d.", "The remaining notes are on the crystal's structure and ground state.", "r²SCAN puts the magnetic metals Cr, Fe and Co too low in energy beside many of their compounds, so one that has been made can seem unstable, most of all where that element is among its competing phases.", "r²SCAN can give a metal moments that are too large, or that the real one lacks, and can choose the wrong order."], "structure": {"cell": {"a": 6.919}, "sites": [["Zr", "4a", 0, 0, 0], ["Fe", "16e", 0.6246, 0.6246, 0.6246], ["Pt", "4c", 0.25, 0.25, 0.25]], "relaxed_in": "r²SCAN", "starting_structure": "a calculated one from the Alexandria database"}, "values": {"filled_shells": {"Zr 4d": {"electrons_per_atom": 3.2, "centre_eV": -2.66, "lower_mark_eV": -5.3, "upper_mark_eV": -0.6}, "Fe 3d": {"electrons_per_atom": 6.7, "centre_eV": -2.6, "lower_mark_eV": -4.7, "upper_mark_eV": -0.9}, "Pt 5d": {"electrons_per_atom": 9.0, "centre_eV": -3.69, "lower_mark_eV": -5.1, "upper_mark_eV": -1.6}}, "states_at_the_fermi_level_per_eV_per_atom": 0.93, "mean_states_per_eV_per_atom_in_ranges_from_the_fermi_level": {"−1.5 to 0 eV": 1.03, "−0.3 to 0 eV": 0.74, "0 to 0.3 eV": 0.68, "0 to 1.5 eV": 0.74}, "shares_at_the_fermi_level_percent": {"Fe 3d": 59, "Zr 4d": 18, "Pt 5d": 9, "the rest": 13}, "states_at_the_fermi_level_per_eV_per_atom_of_its_element": {"Zr 4d": 1.02, "Fe 3d": 0.83, "Pt 5d": 0.53}}, "ground_state": {"method": "r²SCAN", "program": "our DFT code", "energy_above_hull_meV_per_atom": 116, "magnetic_order": "ferromagnetic"}, "notes_on_the_results": {"notes": ["Within 1.5 eV of the Fermi level the density of states, per eV and atom and averaged over about 0.1 eV, is highest (2.04) at −1.45 eV. It stays above half of that from −2.83 to −0.93 eV, which reaches beyond those 1.5 eV. Within 1.5 eV of the Fermi level it is lowest (0.28) at +0.90 eV."]}, "run_times": {"this_property": ["Our DFT code, r²SCAN single point with density of states (6 atoms, 9×9×9 k-mesh, 17×17×17 k-mesh for the density of states, spin-polarised): 1.8 min on 4 vCPUs (Intel Xeon)."]}}